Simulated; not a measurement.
{"formula": "La2Ti2O7", "space_group": "P2_1", "property": "point defect", "of": {"defect": "Al on Ti's site", "site": ["Ti", "2a", 0.0318, 0.5845, 0.6193]}, "method": {"name": "r²SCAN supercell at one k-point, searched from several starting structures in PBEsol, corrected for its size, and set against HSE06's band edges", "program": "VASP 6.6.1, with our DFT code for the band edges and the permittivity, and pydefect 0.10.1 for the correction", "known_error": "Twenty-four acceptors' levels were 0.26 eV from measured ones on average, and mostly too deep; formation energies were 0.5 eV off for Schottky and Frenkel pairs, nearly all in halides, and a like calculation of neutral oxygen vacancies was 0.8 eV off."}, "notes": ["The remaining notes are on the crystal's structure and ground state.", "In a wide-gap oxide of Ti, V, Nb, Ta, Mo or W, the gap in r²SCAN is typically 0 to 15% below the measured edge of absorption, by our tests."], "caution": "Some of these results are doubtful; see the notes after them.", "values": {"stable_charges": null, "transition_levels": null, "formation_energy_with_fermi_level_at_valence_band_top_eV": null, "formation_energy_with_fermi_level_in_mid_gap_eV": null}, "structure": {"cell": {"a": 7.784, "b": 5.564, "c": 13.078, "beta": 98.57}, "sites": [["La", "2a", 0.1474, 0, 0.0819], ["La", "2a", 0.2267, 0.5906, 0.4026], ["La", "2a", 0.2792, 0.0963, 0.6148], ["La", "2a", 0.3505, 0.5429, 0.8894], ["Ti", "2a", 0.0318, 0.5845, 0.6193], ["Ti", "2a", 0.0775, 0.0533, 0.8225], ["Ti", "2a", 0.4168, 0.5491, 0.1741], ["Ti", "2a", 0.4726, 0.0858, 0.379], ["O", "2a", 0.0334, 0.3308, 0.5178], ["O", "2a", 0.0297, 0.8959, 0.686], ["O", "2a", 0.0864, 0.7929, 0.9076], ["O", "2a", 0.1033, 0.3861, 0.7266], ["O", "2a", 0.1216, 0.2734, 0.9303], ["O", "2a", 0.1741, 0.6319, 0.1952], ["O", "2a", 0.2233, 0.0508, 0.3924], ["O", "2a", 0.2733, 0.6612, 0.5932], ["O", "2a", 0.3274, 0.0217, 0.8084], ["O", "2a", 0.3834, 0.2782, 0.1028], ["O", "2a", 0.4033, 0.7633, 0.0611], ["O", "2a", 0.4381, 0.4001, 0.3154], ["O", "2a", 0.476, 0.3302, 0.5197], ["O", "2a", 0.4897, 0.8919, 0.2704]], "relaxed_in": "r²SCAN", "starting_structure": "a measured one from the Crystallography Open Database"}, "ground_state": {"method": "r²SCAN", "program": "our DFT code", "energy_above_hull_meV_per_atom": 0, "magnetic_order": "none"}, "notes_on_the_results": {"notes": ["Charges from +3 to −1 were calculated, in a supercell of 88 atoms whose images lie 9.6 Å apart. There, at one mean-value k-point, away from Γ, VASP relaxed 142 defect structures with PBEsol, and then, with r²SCAN, the best at each charge that the defect held. A relaxation stops, often at its first step in the second functional, once it is predicted to gain under 4 meV more in the first or 8 meV in the second, and that gain is counted. One that runs out of steps may have up to 50 meV left. The size correction (after Kumagai and Oba) uses a static permittivity of 39 to 93 by axis. Each of three sites of Ti had its own search through the charges. The numbers here are for the site Ti1, on which the defect costs least in PBEsol at a charge of −1. Of the four sites that Ti has, only three were calculated.", "The band edges are HSE06's, by our DFT code, 4.5 eV apart. Aligned by the mean electrostatic potential, HSE06's valence-band top lies 0.69 eV below r²SCAN's, and its conduction-band bottom 0.50 eV above r²SCAN's, whose gap is 3.30 eV with the supercell's settings. Unless it is said below, a deep level stays put while those edges move, so its depth changes by that edge's shift.", "The defect's levels aren't settled, since at a charge of −1 a run didn't finish or didn't settle.", "The study goes on without counting those runs of the defect, so none of the numbers below is settled. As the Fermi level rises through the gap, the defect's charge goes from +3 to +1, then −1. (+3/+1) lies 0.15 eV above the valence-band top and 4.33 eV below the conduction-band bottom. It takes more than one electron at once (negative U), and there the charge +2 lies 0.15 eV higher. (+1/−1) lies 1.19 eV above the valence-band top and 3.29 eV below the conduction-band bottom. It takes more than one electron at once, but there the charge 0 lies 0.09 eV higher, so near that a negative U isn't shown.", "At a charge of −1, it has 6 O at 1.87 to 2.17 Å, where Ti had 6 O at 1.81 to 2.25 Å. At a charge of +1, it has 6 O at 1.77 to 1.95 Å, where Ti had 5 O at 1.81 to 2.01 Å, and lies 0.4 Å off the site, and one O atom has moved 0.9 Å off its site, and two O have formed a bond of 1.54 Å. At a charge of +3, it has 6 O at 1.80 to 1.90 Å, where Ti had 5 O at 1.81 to 2.01 Å, and lies 0.3 Å off the site, and one O atom has moved 1.2 Å off its site, and two O have formed a bond of 1.52 Å.", "Formation energy, not settled: 0.52 eV with the Fermi level in mid-gap (0.08 eV at the valence-band top and −1.72 eV at the conduction-band bottom), under the conditions of growth that favour the defect most, with chemical potentials, counted from the elements at 0 K, of −6.62 eV for Al and −8.00 eV for Ti, in equilibrium with O₂ gas at 1000 K and 1 bar and solid LaAlO₃ from the Materials Project. Where the energy is below zero, the defect would form until it had moved the Fermi level.", "At a charge of 0 the defect can capture an electron from the conduction-band bottom, which frees 3.38 eV. Its luminescence isn't settled, since its levels aren't, so these numbers are only for information. The atoms then move, by 3.4 amu^½ Å in mass-weighted distance, and give 1.31 eV to phonons, so the emission peaks at 2.07 eV. Of that relaxation, 0.30 eV is the correction for the cell's size, mostly for the ions' polarisation beyond it. The motion and its forces are only those within the cell. By the forces that set off that motion, the phonons' mean energy is 57 meV, and so the Huang–Rhys factor is 23. That makes the band 0.65 eV wide at half its height in the cold, and 0.72 eV at 300 K. The two states' parabolas cross 0.81 eV up, which is the classical barrier to capture without light. Any error in HSE06's gap passes into these energies. This capture is at the level (0/−1), 1.10 eV above the valence-band top and 3.38 eV below the conduction-band bottom. That isn't among the levels above, since the state at a charge of 0 misses being stable by 0.09 eV where it comes nearest. In that state, with one unpaired electron and 84% of the atoms' spin on two O, it has 6 O at 1.83 to 1.97 Å, where Ti had 5 O at 1.81 to 2.01 Å.", "At a charge of +1 and −1 at least one starting structure didn't settle, or rearranged the whole cell, and is left out. That near the valence-band top, and at so high a charge, (+3/+1) may not lie in the gap at all, given the error of the correction for the cell's size.", "The levels on the other sites are only for information, and are from r²SCAN's energies, counted from HSE06's valence-band top. On Ti4 it costs 0.07 eV more in mid-gap, and has (+2/+1) at 0.46 eV; (+1/−1) at 1.23 eV. On Ti3 it costs 0.14 eV more in mid-gap, and has (+2/+1) at 1.02 eV; (+1/−1) at 1.19 eV.", "This Al has no valence electron left to give once the defect's charge is −1, so at +1 and +3 the further holes are on the host's atoms. Only the nearest neighbours are listed, so longer bonds may be left out. An element's sites are numbered in the order in which the structure lists them."]}, "run_times": {"this_property": ["Our DFT code, r²SCAN single point (44 atoms, 18 k-points): 28 s on 4 vCPUs (Intel Xeon 6975P-C).", "Our DFT code, HSE06 single point with band energies (44 atoms, 12 k-points, bands at 7 k-points): 14 min on 16 vCPUs (AMD EPYC).", "Our DFT code, r²SCAN single point with band energies (44 atoms, 36 k-points, bands at 4 k-points): 53 s on 4 vCPUs (AMD EPYC 9R45).", "Our DFT code, r²SCAN DFPT Γ-point phonons, permittivity and Born charges with their ground state (44 atoms, 18 k-points, further k-points of its own for the field's response): 3.8 min on 16 vCPUs (AMD EPYC).", "Our DFT code, r²SCAN DFPT Γ-point phonons with their ground state (44 atoms, 72 k-points): 27 min on 16 vCPUs (AMD EPYC).", "pydefect, finite-size charge corrections, 144 runs: 2 to 3 s each on 4 vCPUs, summing to 5.4 min.", "Its runs, timed or not, include those on the perfect crystal, and any on an element, but not those behind its hull of competing phases."]}}